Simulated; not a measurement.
{"material": "amorphous Ti₀.₇La₀.₃O₁.₈₅ on GaN", "family": "amorphous insulators on GaN and silicon carbide", "design": {"channel": "GaN", "host": "Ti", "guest": "La", "share": 0.3, "nitrogen": 0}, "what": "one periodic stack of amorphous Ti₀.₇La₀.₃O₁.₈₅ and GaN(0001), with two interfaces", "formula": "Ga120La12Ti28H18N120O83", "method": "Quenched from the melt with the learned potential PET-MAD, and partly relaxed in r²SCAN with the channel's inner planes held. The barriers use this stack's line-up, HSE06 edges for the channel, and dielectric-dependent PBE0 edges for the vibrating glass. The channel is two mirrored halves, whose backs are capped with hydrogen and face each other across a gap.", "check_against_measurements": {"summary": "Barriers for holes were compared with 18 photoemission values from three groups, mostly of simple oxides on GaN. A change of insulator within one group's values was 0.63 eV off, against 1.03 eV for predicting no change, but among the metal oxides alone it was hardly better than predicting no change. Barriers for electrons failed the same check (1.6 eV off, no better than no change), and oxynitrides, the interface's own dipole and the other properties are unchecked.", "properties": {"barrier for holes": {"bar": "missed, with an error in a change of 0.63 eV, where 0.5 was allowed and predicting no change gives 1.03", "least_change_taken_as_resolved": "0.65 eV"}}, "failed": {"barrier for electrons": "an error in a change of 1.63 eV, against a bar of 0.50 and 1.60 for predicting no change"}}, "known_limit": "Against 12 measured cases on GaN and SiC, ten of this method's conduction edges were within about 0.8 eV, as often high as low. MgO's was about 3 eV too low, and that of an oxide of Al and Ti 1.5 eV too high. So a change in the barrier for electrons between insulators was no better than predicting none.", "caveats": ["By our own rule, a cell is partly crystallised if its cations' strongest Bragg peak is over half a perfect crystal's. Glassy ones have 0.15 to 0.4 of it, and some lie between.", "The hybrid's gaps of these glasses can miss those of real films by about 2 eV either way. Silica's is 9.9 eV against a measured 8.9 (Afanas'ev and Stesmans, 2000), and MgO's barriers on GaN are 2.3 eV for holes and 0.1 for electrons, against a measured 1.2 and 2.8 (Supardan and colleagues, 2019)."], "against_photoemission": "This very pair wasn't compared. In the check's TiO₂ on GaN, the insulator's conduction edge over the channel's valence edge is 0.53 eV above one group's measured value, and the barrier for holes is 0.34 eV above one group's measured value. This design may miss by another amount.", "quench_ps": 13.8, "partly_crystallised": false, "strongest_bragg_peak_of_the_cations": 0.355, "barriers_ev": {"electrons": 1.053, "holes": 0.765}, "r2scan_gap_at_one_k_point_ev": 2.133, "largest_force_left_ev_angstrom": 0.06, "structure_from_learned_potential": {"lattice_angstrom": [[9.567, 5.524, 0.0], [-9.567, 5.524, 0.0], [0.0, 0.0, 46.658]], "sites_fractional": [["Ga", 0.0028, 0.5067, 0.6047], ["Ga", 0.1656, 0.8351, 0.5998], ["Ga", 0.9991, 0.0026, 0.6003], ["Ga", 0.1651, 0.3356, 0.6008], ["Ga", 0.3364, 0.6719, 0.6005], ["Ga", 0.3309, 0.167, 0.5993], ["Ga", 0.5032, 0.5021, 0.6001], ["Ga", 0.668, 0.8379, 0.6005], ["Ga", 0.5015, 0.0061, 0.6019], ["Ga", 0.6666, 0.337, 0.6023], ["Ga", 0.8335, 0.6711, 0.5978], ["Ga", 0.8329, 0.1728, 0.602], ["N", 0.1679, 0.668, 0.588], ["N", 0.3338, 0.0002, 0.5869], ["N", 0.1642, 0.1706, 0.5868], ["N", 0.3354, 0.5028, 0.5878], ["N", 0.5016, 0.8387, 0.5878], ["N", 0.5, 0.3344, 0.5876], ["N", 0.6656, 0.6695, 0.5866], ["N", 0.8339, 0.0072, 0.5877], ["N", 0.6673, 0.172, 0.5876], ["N", 0.835, 0.5019, 0.5883], ["N", 0.0002, 0.8368, 0.5859], ["N", 0.9998, 0.3398, 0.5888], ["Ga", 0.1661, 0.666, 0.5459], ["Ga", 0.3338, 0.9996, 0.5454], ["Ga", 0.166, 0.1672, 0.5453], ["Ga", 0.3335, 0.5002, 0.5457], ["Ga", 0.5003, 0.8344, 0.5458], ["Ga", 0.5006, 0.3334, 0.5455], ["Ga", 0.6662, 0.667, 0.5449], ["Ga", 0.8337, 0.0015, 0.5457], ["Ga", 0.6668, 0.1673, 0.546], ["Ga", 0.8339, 0.4992, 0.546], ["Ga", 0.0005, 0.8342, 0.5447], ["Ga", 0.9997, 0.3345, 0.5464], ["N", 0.0, 0.5, 0.532], ["N", 0.1667, 0.8333, 0.532], ["N", 0.0, 0.0, 0.532], ["N", 0.1667, 0.3333, 0.532], ["N", 0.3333, 0.6667, 0.532], ["N", 0.3333, 0.1667, 0.532], ["N", 0.5, 0.5, 0.532], ["N", 0.6667, 0.8333, 0.532], ["N", 0.5, 0.0, 0.532], ["N", 0.6667, 0.3333, 0.532], ["N", 0.8333, 0.6667, 0.532], ["N", 0.8333, 0.1667, 0.532], ["Ga", 0.0, 0.5, 0.49], ["Ga", 0.1667, 0.8333, 0.49], ["Ga", 0.0, 0.0, 0.49], ["Ga", 0.1667, 0.3333, 0.49], ["Ga", 0.3333, 0.6667, 0.49], ["Ga", 0.3333, 0.1667, 0.49], ["Ga", 0.5, 0.5, 0.49], ["Ga", 0.6667, 0.8333, 0.49], ["Ga", 0.5, 0.0, 0.49], ["Ga", 0.6667, 0.3333, 0.49], ["Ga", 0.8333, 0.6667, 0.49], ["Ga", 0.8333, 0.1667, 0.49], ["N", 0.1667, 0.6667, 0.4763], ["N", 0.3333, 1.0, 0.4763], ["N", 0.1667, 0.1667, 0.4763], ["N", 0.3333, 0.5, 0.4763], ["N", 0.5, 0.8333, 0.4763], ["N", 0.5, 0.3333, 0.4763], ["N", 0.6667, 0.6667, 0.4763], ["N", 0.8333, 1.0, 0.4763], ["N", 0.6667, 0.1667, 0.4763], ["N", 0.8333, 0.5, 0.4763], ["N", 0.0, 0.8333, 0.4763], ["N", 1.0, 0.3333, 0.4763], ["Ga", 0.1667, 0.6667, 0.4344], ["Ga", 0.3333, 1.0, 0.4344], ["Ga", 0.1667, 0.1667, 0.4344], ["Ga", 0.3333, 0.5, 0.4344], ["Ga", 0.5, 0.8333, 0.4344], ["Ga", 0.5, 0.3333, 0.4344], ["Ga", 0.6667, 0.6667, 0.4344], ["Ga", 0.8333, 1.0, 0.4344], ["Ga", 0.6667, 0.1667, 0.4344], ["Ga", 0.8333, 0.5, 0.4344], ["Ga", 0.0, 0.8333, 0.4344], ["Ga", 1.0, 0.3333, 0.4344], ["N", 0.0, 0.5, 0.4206], ["N", 0.1667, 0.8333, 0.4206], ["N", 0.0, 0.0, 0.4206], ["N", 0.1667, 0.3333, 0.4206], ["N", 0.3333, 0.6667, 0.4206], ["N", 0.3333, 0.1667, 0.4206], ["N", 0.5, 0.5, 0.4206], ["N", 0.6667, 0.8333, 0.4206], ["N", 0.5, 0.0, 0.4206], ["N", 0.6667, 0.3333, 0.4206], ["N", 0.8333, 0.6667, 0.4206], ["N", 0.8333, 0.1667, 0.4206], ["Ga", 0.0, 0.5, 0.3787], ["Ga", 0.1667, 0.8333, 0.3787], ["Ga", 0.0, 0.0, 0.3787], ["Ga", 0.1667, 0.3333, 0.3787], ["Ga", 0.3333, 0.6667, 0.3787], ["Ga", 0.3333, 0.1667, 0.3787], ["Ga", 0.5, 0.5, 0.3787], ["Ga", 0.6667, 0.8333, 0.3787], ["Ga", 0.5, 0.0, 0.3787], ["Ga", 0.6667, 0.3333, 0.3787], ["Ga", 0.8333, 0.6667, 0.3787], ["Ga", 0.8333, 0.1667, 0.3787], ["N", 0.1667, 0.6667, 0.365], ["N", 0.3333, 1.0, 0.365], ["N", 0.1667, 0.1667, 0.365], ["N", 0.3333, 0.5, 0.365], ["N", 0.5, 0.8333, 0.365], ["N", 0.5, 0.3333, 0.365], ["N", 0.6667, 0.6667, 0.365], ["N", 0.8333, 1.0, 0.365], ["N", 0.6667, 0.1667, 0.365], ["N", 0.8333, 0.5, 0.365], ["N", 0.0, 0.8333, 0.365], ["N", 1.0, 0.3333, 0.365], ["H", 0.3333, 1.0, 0.3431], ["H", 0.1667, 0.1667, 0.3431], ["H", 0.3333, 0.5, 0.3431], ["H", 0.5, 0.8333, 0.3431], ["H", 0.6667, 0.6667, 0.3431], ["H", 0.6667, 0.1667, 0.3431], ["H", 0.8333, 0.5, 0.3431], ["H", 0.0, 0.8333, 0.3431], ["H", 1.0, 0.3333, 0.3431], ["Ga", 0.9986, 0.4947, 0.998], ["Ga", 0.1701, 0.8291, 0.9982], ["Ga", 0.9996, 0.9966, 0.0017], ["Ga", 0.1638, 0.3246, 0.0009], ["Ga", 0.3335, 0.6633, 0.0008], ["Ga", 0.3288, 0.1572, 0.0004], ["Ga", 0.496, 0.494, 0.9993], ["Ga", 0.6674, 0.8302, 0.0013], ["Ga", 0.5, 0.9947, 0.0009], ["Ga", 0.6653, 0.3298, 0.9993], ["Ga", 0.8311, 0.6614, 0.9994], ["Ga", 0.8349, 0.1629, 0.0019], ["N", 0.1636, 0.6606, 0.013], ["N", 0.3338, 0.9933, 0.0142], ["N", 0.1659, 0.161, 0.015], ["N", 0.3313, 0.4941, 0.0133], ["N", 0.5007, 0.8288, 0.0147], ["N", 0.4966, 0.327, 0.0129], ["N", 0.6641, 0.6606, 0.0134], ["N", 0.8331, 0.9965, 0.0154], ["N", 0.6664, 0.1648, 0.0134], ["N", 0.8327, 0.4967, 0.013], ["N", 0.0006, 0.8272, 0.0124], ["N", 0.0002, 0.3313, 0.014], ["Ga", 0.1658, 0.6659, 0.055], ["Ga", 0.3331, 0.9988, 0.0557], ["Ga", 0.1668, 0.1661, 0.0562], ["Ga", 0.3334, 0.4993, 0.0555], ["Ga", 0.5002, 0.8328, 0.0561], ["Ga", 0.4996, 0.3325, 0.0552], ["Ga", 0.6664, 0.6657, 0.0555], ["Ga", 0.8334, 0.9997, 0.0565], ["Ga", 0.6664, 0.1667, 0.0556], ["Ga", 0.8337, 0.4997, 0.0551], ["Ga", 0.0005, 0.8321, 0.0551], ["Ga", 0.0004, 0.3339, 0.0557], ["N", 0.0, 0.5, 0.0694], ["N", 0.1667, 0.8333, 0.0694], ["N", 0.0, 0.0, 0.0694], ["N", 0.1667, 0.3333, 0.0694], ["N", 0.3333, 0.6667, 0.0694], ["N", 0.3333, 0.1667, 0.0694], ["N", 0.5, 0.5, 0.0694], ["N", 0.6667, 0.8333, 0.0694], ["N", 0.5, 0.0, 0.0694], ["N", 0.6667, 0.3333, 0.0694], ["N", 0.8333, 0.6667, 0.0694], ["N", 0.8333, 0.1667, 0.0694], ["Ga", 0.0, 0.5, 0.1113], ["Ga", 0.1667, 0.8333, 0.1113], ["Ga", 0.0, 0.0, 0.1113], ["Ga", 0.1667, 0.3333, 0.1113], ["Ga", 0.3333, 0.6667, 0.1113], ["Ga", 0.3333, 0.1667, 0.1113], ["Ga", 0.5, 0.5, 0.1113], ["Ga", 0.6667, 0.8333, 0.1113], ["Ga", 0.5, 0.0, 0.1113], ["Ga", 0.6667, 0.3333, 0.1113], ["Ga", 0.8333, 0.6667, 0.1113], ["Ga", 0.8333, 0.1667, 0.1113], ["N", 0.1667, 0.6667, 0.125], ["N", 0.3333, 1.0, 0.125], ["N", 0.1667, 0.1667, 0.125], ["N", 0.3333, 0.5, 0.125], ["N", 0.5, 0.8333, 0.125], ["N", 0.5, 0.3333, 0.125], ["N", 0.6667, 0.6667, 0.125], ["N", 0.8333, 1.0, 0.125], ["N", 0.6667, 0.1667, 0.125], ["N", 0.8333, 0.5, 0.125], ["N", 0.0, 0.8333, 0.125], ["N", 1.0, 0.3333, 0.125], ["Ga", 0.1667, 0.6667, 0.167], ["Ga", 0.3333, 1.0, 0.167], ["Ga", 0.1667, 0.1667, 0.167], ["Ga", 0.3333, 0.5, 0.167], ["Ga", 0.5, 0.8333, 0.167], ["Ga", 0.5, 0.3333, 0.167], ["Ga", 0.6667, 0.6667, 0.167], ["Ga", 0.8333, 1.0, 0.167], ["Ga", 0.6667, 0.1667, 0.167], ["Ga", 0.8333, 0.5, 0.167], ["Ga", 0.0, 0.8333, 0.167], ["Ga", 1.0, 0.3333, 0.167], ["N", 0.0, 0.5, 0.1807], ["N", 0.1667, 0.8333, 0.1807], ["N", 0.0, 0.0, 0.1807], ["N", 0.1667, 0.3333, 0.1807], ["N", 0.3333, 0.6667, 0.1807], ["N", 0.3333, 0.1667, 0.1807], ["N", 0.5, 0.5, 0.1807], ["N", 0.6667, 0.8333, 0.1807], ["N", 0.5, 0.0, 0.1807], ["N", 0.6667, 0.3333, 0.1807], ["N", 0.8333, 0.6667, 0.1807], ["N", 0.8333, 0.1667, 0.1807], ["Ga", 0.0, 0.5, 0.2227], ["Ga", 0.1667, 0.8333, 0.2227], ["Ga", 0.0, 0.0, 0.2227], ["Ga", 0.1667, 0.3333, 0.2227], ["Ga", 0.3333, 0.6667, 0.2227], ["Ga", 0.3333, 0.1667, 0.2227], ["Ga", 0.5, 0.5, 0.2227], ["Ga", 0.6667, 0.8333, 0.2227], ["Ga", 0.5, 0.0, 0.2227], ["Ga", 0.6667, 0.3333, 0.2227], ["Ga", 0.8333, 0.6667, 0.2227], ["Ga", 0.8333, 0.1667, 0.2227], ["N", 0.1667, 0.6667, 0.2364], ["N", 0.3333, 1.0, 0.2364], ["N", 0.1667, 0.1667, 0.2364], ["N", 0.3333, 0.5, 0.2364], ["N", 0.5, 0.8333, 0.2364], ["N", 0.5, 0.3333, 0.2364], ["N", 0.6667, 0.6667, 0.2364], ["N", 0.8333, 1.0, 0.2364], ["N", 0.6667, 0.1667, 0.2364], ["N", 0.8333, 0.5, 0.2364], ["N", 0.0, 0.8333, 0.2364], ["N", 1.0, 0.3333, 0.2364], ["H", 0.3333, 1.0, 0.2582], ["H", 0.1667, 0.1667, 0.2582], ["H", 0.3333, 0.5, 0.2582], ["H", 0.5, 0.8333, 0.2582], ["H", 0.6667, 0.6667, 0.2582], ["H", 0.6667, 0.1667, 0.2582], ["H", 0.8333, 0.5, 0.2582], ["H", 0.0, 0.8333, 0.2582], ["H", 1.0, 0.3333, 0.2582], ["O", 0.8231, 0.6701, 0.6381], ["Ti", 0.7076, 0.9837, 0.7173], ["O", 0.7015, 0.3646, 0.8417], ["O", 0.9851, 0.9915, 0.9622], ["O", 0.0069, 0.3026, 0.7778], ["O", 0.9482, 0.1302, 0.8532], ["O", 0.1973, 0.5519, 0.7771], ["O", 0.7796, 0.2922, 0.6926], ["O", 0.6643, 0.1286, 0.8052], ["O", 0.2854, 0.9039, 0.911], ["O", 0.2927, 0.9653, 0.6823], ["O", 0.6611, 0.4716, 0.7876], ["O", 0.8348, 0.0175, 0.7929], ["Ti", 0.2144, 0.0024, 0.9321], ["O", 0.1335, 0.1195, 0.9147], ["Ti", 0.6716, 0.0006, 0.9408], ["O", 0.4361, 0.2988, 0.8577], ["Ti", 0.6966, 0.7128, 0.73], ["Ti", 0.8694, 0.3247, 0.934], ["O", 0.8278, 0.205, 0.6418], ["O", 0.842, 0.9969, 0.9186], ["O", 0.8442, 0.4204, 0.9062], ["O", 0.8831, 0.6385, 0.8635], ["O", 0.4957, 0.8525, 0.8618], ["Ti", 0.6784, 0.1865, 0.6611], ["Ti", 0.6653, 0.3165, 0.8058], ["Ti", 0.3404, 0.5043, 0.654], ["O", 0.7193, 0.7336, 0.9093], ["O", 0.5014, 0.4981, 0.641], ["O", 0.2906, 0.105, 0.9628], ["O", 0.5726, 0.8105, 0.7174], ["La", 0.4316, 0.0082, 0.7745], ["La", 0.2769, 0.4798, 0.9268], ["O", 0.4722, 0.2158, 0.7999], ["O", 0.8319, 0.5454, 0.6844], ["La", 0.6164, 0.8449, 0.8158], ["O", 0.2998, 0.8859, 0.7349], ["O", 0.9913, 0.9762, 0.6394], ["Ti", 0.19, 0.3948, 0.7928], ["O", 0.2876, 0.1302, 0.6369], ["La", 0.5911, 0.219, 0.8852], ["O", 0.8386, 0.6894, 0.7397], ["Ti", 0.6552, 0.5002, 0.6668], ["O", 0.2352, 0.6531, 0.9128], ["La", 0.0087, 0.3843, 0.6855], ["O", 0.6907, 0.8402, 0.6393], ["O", 0.5276, 0.8526, 0.9184], ["Ti", 0.2957, 0.2185, 0.8842], ["Ti", 0.5753, 0.7721, 0.8883], ["O", 0.805, 0.3488, 0.7762], ["Ti", 0.8213, 0.851, 0.6631], ["O", 0.1757, 0.094, 0.8572], ["Ti", 0.8321, 0.8291, 0.939], ["O", 0.8513, 0.0027, 0.6859], ["O", 0.512, 0.974, 0.9614], ["Ti", 0.9649, 0.678, 0.6601], ["O", 0.9602, 0.8354, 0.8248], ["O", 0.6999, 0.1469, 0.9179], ["O", 0.6971, 0.6873, 0.6866], ["O", 0.6178, 0.0357, 0.69], ["La", 0.6268, 0.5397, 0.8592], ["O", 0.9878, 0.6149, 0.7971], ["O", 0.1948, 0.8282, 0.9586], ["O", 0.5485, 0.3871, 0.6925], ["Ti", 0.1655, 0.9964, 0.659], ["Ti", 0.3051, 0.1352, 0.8226], ["O", 0.2277, 0.3413, 0.881], ["La", 0.0294, 0.6572, 0.9064], ["O", 0.8038, 0.6548, 0.9583], ["O", 0.2039, 0.2346, 0.8125], ["O", 0.1597, 0.7519, 0.8533], ["O", 0.9855, 0.4973, 0.7337], ["O", 0.658, 0.3396, 0.6426], ["Ti", 0.8089, 0.158, 0.7811], ["O", 0.1075, 0.0092, 0.7401], ["O", 0.4959, 0.4838, 0.9588], ["Ti", 0.1201, 0.2604, 0.8474], ["O", 0.3772, 0.1562, 0.9095], ["Ti", 0.2606, 0.0103, 0.7196], ["O", 0.1366, 0.8228, 0.639], ["O", 0.9906, 0.834, 0.6813], ["O", 0.3981, 0.0461, 0.8471], ["O", 0.0081, 0.2981, 0.9184], ["Ti", 0.9983, 0.6984, 0.8325], ["La", 0.4119, 0.8462, 0.6794], ["Ti", 0.0124, 0.4917, 0.7717], ["O", 0.0524, 0.232, 0.7177], ["O", 0.3986, 0.8436, 0.8095], ["O", 0.5657, 0.5276, 0.7371], ["O", 0.4033, 0.1665, 0.7343], ["La", 0.9512, 0.884, 0.7769], ["O", 0.2247, 0.9941, 0.7986], ["La", 0.9374, 0.9323, 0.8735], ["O", 0.9792, 0.4726, 0.9585], ["Ti", 0.5457, 0.5432, 0.782], ["O", 0.1422, 0.4169, 0.8288], ["O", 0.603, 0.4325, 0.9054], ["Ti", 0.6443, 0.4824, 0.9419], ["Ti", 0.3524, 0.8669, 0.8459], ["O", 0.3525, 0.4216, 0.7714], ["O", 0.0055, 0.8517, 0.9181], ["O", 0.3009, 0.499, 0.6906], ["Ti", 0.0104, 0.0581, 0.7123], ["O", 0.0106, 0.5395, 0.6446], ["O", 0.6973, 0.8516, 0.9621], ["Ti", 0.0135, 0.149, 0.938], ["O", 0.3545, 0.6683, 0.6407], ["O", 0.5209, 0.0257, 0.641], ["La", 0.7407, 0.4348, 0.7317], ["O", 0.8365, 0.1549, 0.9619], ["O", 0.1782, 0.1124, 0.6911], ["La", 0.3414, 0.3454, 0.7234], ["O", 0.671, 0.3494, 0.9592], ["O", 0.6939, 0.0793, 0.7492], ["O", 0.6572, 0.7343, 0.7719], ["O", 0.702, 0.8007, 0.8573], ["O", 0.8403, 0.9333, 0.7351], ["O", 0.1749, 0.3659, 0.6405], ["O", 0.5232, 0.5921, 0.8177], ["Ti", 0.3418, 0.809, 0.9367], ["O", 0.1501, 0.2929, 0.9619], ["O", 0.3381, 0.6675, 0.9616], ["O", 0.4614, 0.5958, 0.8873]]}, "structure_after_r2scan": {"lattice_angstrom": [[9.567, 5.524, 0.0], [-9.567, 5.524, 0.0], [0.0, 0.0, 46.658]], "sites_fractional": [["Ga", 0.003, 0.5075, 0.6048], ["Ga", 0.1656, 0.8356, 0.5999], ["Ga", 0.999, 0.0027, 0.6006], ["Ga", 0.1647, 0.336, 0.6011], ["Ga", 0.3365, 0.6732, 0.6009], ["Ga", 0.3311, 0.1675, 0.5998], ["Ga", 0.5032, 0.5027, 0.6002], ["Ga", 0.6682, 0.8382, 0.6009], ["Ga", 0.5016, 0.0065, 0.6021], ["Ga", 0.6664, 0.3373, 0.6026], ["Ga", 0.8335, 0.6717, 0.5981], ["Ga", 0.8333, 0.1733, 0.6022], ["N", 0.1681, 0.6686, 0.588], ["N", 0.3339, 0.0011, 0.5871], ["N", 0.1643, 0.1709, 0.5871], ["N", 0.3351, 0.5036, 0.588], ["N", 0.5021, 0.8392, 0.5879], ["N", 0.5, 0.3349, 0.5877], ["N", 0.6657, 0.6701, 0.5866], ["N", 0.834, 0.0076, 0.5878], ["N", 0.6677, 0.1726, 0.5878], ["N", 0.8351, 0.5027, 0.5884], ["N", 0.0001, 0.8373, 0.5859], ["N", 1.0, 0.3404, 0.5888], ["Ga", 0.1662, 0.6661, 0.546], ["Ga", 0.3339, 0.9998, 0.5456], ["Ga", 0.166, 0.1673, 0.5455], ["Ga", 0.3335, 0.5004, 0.5458], ["Ga", 0.5003, 0.8345, 0.546], ["Ga", 0.5006, 0.3334, 0.5457], ["Ga", 0.6663, 0.6672, 0.5451], ["Ga", 0.8336, 0.0016, 0.5459], ["Ga", 0.6668, 0.1674, 0.5461], ["Ga", 0.8339, 0.4993, 0.5462], ["Ga", 0.0004, 0.8342, 0.5449], ["Ga", 0.9996, 0.3346, 0.5465], ["N", 0.0, 0.5, 0.532], ["N", 0.1667, 0.8333, 0.532], ["N", 0.0, 0.0, 0.532], ["N", 0.1667, 0.3333, 0.532], ["N", 0.3333, 0.6667, 0.532], ["N", 0.3333, 0.1667, 0.532], ["N", 0.5, 0.5, 0.532], ["N", 0.6667, 0.8333, 0.532], ["N", 0.5, 0.0, 0.532], ["N", 0.6667, 0.3333, 0.532], ["N", 0.8333, 0.6667, 0.532], ["N", 0.8333, 0.1667, 0.532], ["Ga", 0.0, 0.5, 0.49], ["Ga", 0.1667, 0.8333, 0.49], ["Ga", 0.0, 0.0, 0.49], ["Ga", 0.1667, 0.3333, 0.49], ["Ga", 0.3333, 0.6667, 0.49], ["Ga", 0.3333, 0.1667, 0.49], ["Ga", 0.5, 0.5, 0.49], ["Ga", 0.6667, 0.8333, 0.49], ["Ga", 0.5, 0.0, 0.49], ["Ga", 0.6667, 0.3333, 0.49], ["Ga", 0.8333, 0.6667, 0.49], ["Ga", 0.8333, 0.1667, 0.49], ["N", 0.1667, 0.6667, 0.4763], ["N", 0.3333, 1.0, 0.4763], ["N", 0.1667, 0.1667, 0.4763], ["N", 0.3333, 0.5, 0.4763], ["N", 0.5, 0.8333, 0.4763], ["N", 0.5, 0.3333, 0.4763], ["N", 0.6667, 0.6667, 0.4763], ["N", 0.8333, 1.0, 0.4763], ["N", 0.6667, 0.1667, 0.4763], ["N", 0.8333, 0.5, 0.4763], ["N", 0.0, 0.8333, 0.4763], ["N", 1.0, 0.3333, 0.4763], ["Ga", 0.1667, 0.6667, 0.4344], ["Ga", 0.3333, 1.0, 0.4344], ["Ga", 0.1667, 0.1667, 0.4344], ["Ga", 0.3333, 0.5, 0.4344], ["Ga", 0.5, 0.8333, 0.4344], ["Ga", 0.5, 0.3333, 0.4344], ["Ga", 0.6667, 0.6667, 0.4344], ["Ga", 0.8333, 1.0, 0.4344], ["Ga", 0.6667, 0.1667, 0.4344], ["Ga", 0.8333, 0.5, 0.4344], ["Ga", 0.0, 0.8333, 0.4344], ["Ga", 1.0, 0.3333, 0.4344], ["N", 0.0, 0.5, 0.4206], ["N", 0.1667, 0.8333, 0.4206], ["N", 0.0, 0.0, 0.4206], ["N", 0.1667, 0.3333, 0.4206], ["N", 0.3333, 0.6667, 0.4206], ["N", 0.3333, 0.1667, 0.4206], ["N", 0.5, 0.5, 0.4206], ["N", 0.6667, 0.8333, 0.4206], ["N", 0.5, 0.0, 0.4206], ["N", 0.6667, 0.3333, 0.4206], ["N", 0.8333, 0.6667, 0.4206], ["N", 0.8333, 0.1667, 0.4206], ["Ga", 0.0, 0.5, 0.3787], ["Ga", 0.1667, 0.8333, 0.3787], ["Ga", 0.0, 0.0, 0.3787], ["Ga", 0.1667, 0.3333, 0.3787], ["Ga", 0.3333, 0.6667, 0.3787], ["Ga", 0.3333, 0.1667, 0.3787], ["Ga", 0.5, 0.5, 0.3787], ["Ga", 0.6667, 0.8333, 0.3787], ["Ga", 0.5, 0.0, 0.3787], ["Ga", 0.6667, 0.3333, 0.3787], ["Ga", 0.8333, 0.6667, 0.3787], ["Ga", 0.8333, 0.1667, 0.3787], ["N", 0.1667, 0.6667, 0.365], ["N", 0.3333, 1.0, 0.365], ["N", 0.1667, 0.1667, 0.365], ["N", 0.3333, 0.5, 0.365], ["N", 0.5, 0.8333, 0.365], ["N", 0.5, 0.3333, 0.365], ["N", 0.6667, 0.6667, 0.365], ["N", 0.8333, 1.0, 0.365], ["N", 0.6667, 0.1667, 0.365], ["N", 0.8333, 0.5, 0.365], ["N", 0.0, 0.8333, 0.365], ["N", 1.0, 0.3333, 0.365], ["H", 0.3333, 1.0, 0.3431], ["H", 0.1667, 0.1667, 0.3431], ["H", 0.3333, 0.5, 0.3431], ["H", 0.5, 0.8333, 0.3431], ["H", 0.6667, 0.6667, 0.3431], ["H", 0.6667, 0.1667, 0.3431], ["H", 0.8333, 0.5, 0.3431], ["H", 0.0, 0.8333, 0.3431], ["H", 1.0, 0.3333, 0.3431], ["Ga", 0.9991, 0.4952, 0.9985], ["Ga", 0.1709, 0.8299, 0.9982], ["Ga", 1.0, 0.9976, 0.0016], ["Ga", 0.1646, 0.3256, 0.0009], ["Ga", 0.3341, 0.6644, 0.0008], ["Ga", 0.3291, 0.1578, 0.0003], ["Ga", 0.4968, 0.495, 0.999], ["Ga", 0.6682, 0.8314, 0.0012], ["Ga", 0.5011, 0.9959, 0.0007], ["Ga", 0.6656, 0.3314, 0.9991], ["Ga", 0.8314, 0.6623, 0.9992], ["Ga", 0.8357, 0.1642, 0.0019], ["N", 0.1645, 0.6617, 0.0132], ["N", 0.3347, 0.9942, 0.0141], ["N", 0.1665, 0.1616, 0.015], ["N", 0.3323, 0.4953, 0.0133], ["N", 0.5015, 0.8299, 0.0146], ["N", 0.4969, 0.328, 0.0128], ["N", 0.6647, 0.6615, 0.0134], ["N", 0.8339, 0.9976, 0.0154], ["N", 0.6672, 0.1663, 0.0133], ["N", 0.833, 0.4978, 0.013], ["N", 0.0011, 0.828, 0.0123], ["N", 0.0011, 0.3319, 0.0142], ["Ga", 0.1659, 0.666, 0.055], ["Ga", 0.3333, 0.9989, 0.0555], ["Ga", 0.1668, 0.1662, 0.0561], ["Ga", 0.3335, 0.4995, 0.0553], ["Ga", 0.5003, 0.833, 0.0559], ["Ga", 0.4995, 0.3326, 0.055], ["Ga", 0.6664, 0.6658, 0.0553], ["Ga", 0.8335, 0.9998, 0.0564], ["Ga", 0.6665, 0.167, 0.0554], ["Ga", 0.8336, 0.4999, 0.055], ["Ga", 0.0005, 0.8322, 0.0549], ["Ga", 0.0005, 0.3339, 0.0557], ["N", 0.0, 0.5, 0.0694], ["N", 0.1667, 0.8333, 0.0694], ["N", 0.0, 0.0, 0.0694], ["N", 0.1667, 0.3333, 0.0694], ["N", 0.3333, 0.6667, 0.0694], ["N", 0.3333, 0.1667, 0.0694], ["N", 0.5, 0.5, 0.0694], ["N", 0.6667, 0.8333, 0.0694], ["N", 0.5, 0.0, 0.0694], ["N", 0.6667, 0.3333, 0.0694], ["N", 0.8333, 0.6667, 0.0694], ["N", 0.8333, 0.1667, 0.0694], ["Ga", 0.0, 0.5, 0.1113], ["Ga", 0.1667, 0.8333, 0.1113], ["Ga", 0.0, 0.0, 0.1113], ["Ga", 0.1667, 0.3333, 0.1113], ["Ga", 0.3333, 0.6667, 0.1113], ["Ga", 0.3333, 0.1667, 0.1113], ["Ga", 0.5, 0.5, 0.1113], ["Ga", 0.6667, 0.8333, 0.1113], ["Ga", 0.5, 0.0, 0.1113], ["Ga", 0.6667, 0.3333, 0.1113], ["Ga", 0.8333, 0.6667, 0.1113], ["Ga", 0.8333, 0.1667, 0.1113], ["N", 0.1667, 0.6667, 0.125], ["N", 0.3333, 1.0, 0.125], ["N", 0.1667, 0.1667, 0.125], ["N", 0.3333, 0.5, 0.125], ["N", 0.5, 0.8333, 0.125], ["N", 0.5, 0.3333, 0.125], ["N", 0.6667, 0.6667, 0.125], ["N", 0.8333, 1.0, 0.125], ["N", 0.6667, 0.1667, 0.125], ["N", 0.8333, 0.5, 0.125], ["N", 0.0, 0.8333, 0.125], ["N", 1.0, 0.3333, 0.125], ["Ga", 0.1667, 0.6667, 0.167], ["Ga", 0.3333, 1.0, 0.167], ["Ga", 0.1667, 0.1667, 0.167], ["Ga", 0.3333, 0.5, 0.167], ["Ga", 0.5, 0.8333, 0.167], ["Ga", 0.5, 0.3333, 0.167], ["Ga", 0.6667, 0.6667, 0.167], ["Ga", 0.8333, 1.0, 0.167], ["Ga", 0.6667, 0.1667, 0.167], ["Ga", 0.8333, 0.5, 0.167], ["Ga", 0.0, 0.8333, 0.167], ["Ga", 1.0, 0.3333, 0.167], ["N", 0.0, 0.5, 0.1807], ["N", 0.1667, 0.8333, 0.1807], ["N", 0.0, 0.0, 0.1807], ["N", 0.1667, 0.3333, 0.1807], ["N", 0.3333, 0.6667, 0.1807], ["N", 0.3333, 0.1667, 0.1807], ["N", 0.5, 0.5, 0.1807], ["N", 0.6667, 0.8333, 0.1807], ["N", 0.5, 0.0, 0.1807], ["N", 0.6667, 0.3333, 0.1807], ["N", 0.8333, 0.6667, 0.1807], ["N", 0.8333, 0.1667, 0.1807], ["Ga", 0.0, 0.5, 0.2227], ["Ga", 0.1667, 0.8333, 0.2227], ["Ga", 0.0, 0.0, 0.2227], ["Ga", 0.1667, 0.3333, 0.2227], ["Ga", 0.3333, 0.6667, 0.2227], ["Ga", 0.3333, 0.1667, 0.2227], ["Ga", 0.5, 0.5, 0.2227], ["Ga", 0.6667, 0.8333, 0.2227], ["Ga", 0.5, 0.0, 0.2227], ["Ga", 0.6667, 0.3333, 0.2227], ["Ga", 0.8333, 0.6667, 0.2227], ["Ga", 0.8333, 0.1667, 0.2227], ["N", 0.1667, 0.6667, 0.2364], ["N", 0.3333, 1.0, 0.2364], ["N", 0.1667, 0.1667, 0.2364], ["N", 0.3333, 0.5, 0.2364], ["N", 0.5, 0.8333, 0.2364], ["N", 0.5, 0.3333, 0.2364], ["N", 0.6667, 0.6667, 0.2364], ["N", 0.8333, 1.0, 0.2364], ["N", 0.6667, 0.1667, 0.2364], ["N", 0.8333, 0.5, 0.2364], ["N", 0.0, 0.8333, 0.2364], ["N", 1.0, 0.3333, 0.2364], ["H", 0.3333, 1.0, 0.2582], ["H", 0.1667, 0.1667, 0.2582], ["H", 0.3333, 0.5, 0.2582], ["H", 0.5, 0.8333, 0.2582], ["H", 0.6667, 0.6667, 0.2582], ["H", 0.6667, 0.1667, 0.2582], ["H", 0.8333, 0.5, 0.2582], ["H", 0.0, 0.8333, 0.2582], ["H", 1.0, 0.3333, 0.2582], ["O", 0.8234, 0.6731, 0.6383], ["Ti", 0.707, 0.9823, 0.7178], ["O", 0.7025, 0.3562, 0.8434], ["O", 0.987, 0.9939, 0.9622], ["O", 0.001, 0.3138, 0.7798], ["O", 0.9477, 0.1375, 0.8543], ["O", 0.1935, 0.5609, 0.7777], ["O", 0.7792, 0.2907, 0.6921], ["O", 0.6603, 0.129, 0.8047], ["O", 0.2879, 0.9074, 0.9111], ["O", 0.2901, 0.964, 0.6822], ["O", 0.6545, 0.4919, 0.7998], ["O", 0.8343, 0.0232, 0.7925], ["Ti", 0.2153, 0.0044, 0.9321], ["O", 0.1347, 0.1217, 0.9146], ["Ti", 0.6738, 0.0023, 0.9406], ["O", 0.432, 0.3012, 0.8565], ["Ti", 0.6936, 0.7099, 0.7316], ["Ti", 0.8723, 0.3272, 0.934], ["O", 0.829, 0.2051, 0.6419], ["O", 0.8454, 0.0022, 0.919], ["O", 0.8482, 0.4263, 0.9069], ["O", 0.8793, 0.6393, 0.8629], ["O", 0.4944, 0.8587, 0.862], ["Ti", 0.6764, 0.1854, 0.6607], ["Ti", 0.6635, 0.3249, 0.807], ["Ti", 0.3406, 0.5065, 0.654], ["O", 0.7201, 0.7413, 0.9089], ["O", 0.5021, 0.5018, 0.6408], ["O", 0.292, 0.1087, 0.9627], ["O", 0.5706, 0.8092, 0.7184], ["La", 0.4302, 0.0156, 0.775], ["La", 0.2797, 0.4824, 0.9271], ["O", 0.4721, 0.2238, 0.7997], ["O", 0.8306, 0.5452, 0.6836], ["La", 0.6131, 0.8542, 0.8158], ["O", 0.3067, 0.89, 0.7342], ["O", 0.9927, 0.9784, 0.6396], ["Ti", 0.1884, 0.4071, 0.7939], ["O", 0.2923, 0.1358, 0.6376], ["La", 0.5923, 0.221, 0.8856], ["O", 0.8384, 0.6905, 0.7404], ["Ti", 0.6552, 0.5059, 0.6669], ["O", 0.2365, 0.6556, 0.913], ["La", 0.0058, 0.3713, 0.6833], ["O", 0.6913, 0.8409, 0.6397], ["O", 0.53, 0.8551, 0.9183], ["Ti", 0.2945, 0.22, 0.8839], ["Ti", 0.574, 0.7734, 0.8876], ["O", 0.794, 0.3586, 0.776], ["Ti", 0.8221, 0.8509, 0.6633], ["O", 0.1738, 0.0979, 0.8568], ["Ti", 0.8336, 0.8316, 0.9388], ["O", 0.8536, 0.0032, 0.6862], ["O", 0.5153, 0.9769, 0.9615], ["Ti", 0.9666, 0.6794, 0.6601], ["O", 0.9625, 0.8426, 0.8255], ["O", 0.7034, 0.1516, 0.9182], ["O", 0.697, 0.6877, 0.687], ["O", 0.6191, 0.0347, 0.6899], ["La", 0.6217, 0.539, 0.8563], ["O", 0.9838, 0.6227, 0.7965], ["O", 0.1973, 0.831, 0.9587], ["O", 0.5479, 0.3931, 0.6926], ["Ti", 0.1668, 0.9999, 0.659], ["Ti", 0.3031, 0.1435, 0.8225], ["O", 0.2281, 0.3444, 0.8814], ["La", 0.0308, 0.6597, 0.9049], ["O", 0.8026, 0.6578, 0.9584], ["O", 0.2042, 0.245, 0.813], ["O", 0.1562, 0.7553, 0.8538], ["O", 0.9842, 0.4983, 0.7334], ["O", 0.6577, 0.3392, 0.6427], ["Ti", 0.806, 0.1614, 0.7812], ["O", 0.1067, 0.006, 0.74], ["O", 0.4967, 0.4864, 0.9585], ["Ti", 0.1196, 0.2671, 0.8479], ["O", 0.3779, 0.1608, 0.9092], ["Ti", 0.261, 0.0105, 0.7194], ["O", 0.1359, 0.8243, 0.6389], ["O", 0.9902, 0.8323, 0.6814], ["O", 0.3941, 0.0495, 0.8472], ["O", 0.0119, 0.3015, 0.9187], ["Ti", 0.9959, 0.7021, 0.8325], ["La", 0.4118, 0.8462, 0.6808], ["Ti", 0.0081, 0.4976, 0.7716], ["O", 0.0561, 0.2342, 0.7187], ["O", 0.3947, 0.8495, 0.8097], ["O", 0.5689, 0.5235, 0.7397], ["O", 0.4017, 0.1686, 0.7342], ["La", 0.9499, 0.8824, 0.7773], ["O", 0.2235, 0.0021, 0.7983], ["La", 0.9348, 0.9354, 0.8736], ["O", 0.9792, 0.4708, 0.9594], ["Ti", 0.5377, 0.549, 0.7843], ["O", 0.1421, 0.4265, 0.8301], ["O", 0.6055, 0.4372, 0.9044], ["Ti", 0.6449, 0.4855, 0.9412], ["Ti", 0.3496, 0.8714, 0.8461], ["O", 0.3474, 0.428, 0.7713], ["O", 0.0058, 0.8536, 0.9182], ["O", 0.3021, 0.5013, 0.6905], ["Ti", 0.0101, 0.0582, 0.7131], ["O", 0.0119, 0.5389, 0.6447], ["O", 0.6992, 0.8547, 0.9622], ["Ti", 0.0162, 0.152, 0.9379], ["O", 0.3539, 0.6707, 0.6411], ["O", 0.5208, 0.0255, 0.6412], ["La", 0.7427, 0.4332, 0.7296], ["O", 0.838, 0.1574, 0.9622], ["O", 0.1757, 0.1119, 0.6911], ["La", 0.3413, 0.3475, 0.7243], ["O", 0.671, 0.3546, 0.9593], ["O", 0.6941, 0.0832, 0.7487], ["O", 0.6561, 0.7365, 0.7726], ["O", 0.6994, 0.8018, 0.8564], ["O", 0.8397, 0.9348, 0.7356], ["O", 0.1738, 0.3664, 0.6408], ["O", 0.4977, 0.6016, 0.8175], ["Ti", 0.3431, 0.8106, 0.9366], ["O", 0.1535, 0.2961, 0.9621], ["O", 0.3395, 0.6699, 0.9618], ["O", 0.4625, 0.5968, 0.8871]]}, "definitions": "The barrier for holes is the channel's valence edge less the insulator's, and that for electrons is the insulator's conduction edge less the channel's. By our own rule, the glass's valence edge passes over one filled level for every 20 anions, which in oxides usually puts it 0.2 to 0.7 eV under the highest, and with nitrogen can put it further. Its conduction edge passes over up to as many empty levels that are spread over fewer than ten atoms.", "run_times": ["r²SCAN and HSE06 on the channel's crystal (4 atoms): 11 s on 16 vCPUs (Intel Xeon).", "melt, quench and vibrations of the glass with PET-MAD, 6 runs (97 atoms): 1,391 to 2,574 s each on 4 vCPUs (AMD EPYC, Intel Xeon).", "r²SCAN relaxation of the glass in the DFT code, 6 runs (97 atoms): 139 to 538 s each on 16 vCPUs (AMD EPYC, Intel Xeon).", "levels of the glass in the DFT code, once with HSE06 and twice with dielectric-dependent PBE0, 6 runs (97 atoms): 231 to 970 s each on 16 vCPUs (AMD EPYC, Intel Xeon).", "melt and quench of the insulator on the channel with PET-MAD, 10 runs (291 atoms): 778 to 7,437 s each on 16 vCPUs (AMD EPYC, Intel Xeon).", "r²SCAN relaxation of the stack in the DFT code, 10 runs (381 atoms): 522 to 970 s each on 16 vCPUs (AMD EPYC, Intel Xeon)."]}